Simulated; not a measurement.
{"formula": "NbSiO4", "space_group": "I4_1/amd", "property": "phonon spectrum", "method": {"name": "harmonic phonons by finite displacements in r²SCAN", "program": "The DFT code for the forces and phonopy 4.13 for the interpolation, with our own scripts for the force constants and sums", "known_error": "In our tests of r²SCAN on magnetic insulators, mostly with a U, the highest optical frequency at Γ, without any longitudinal shift, was typically 1% from the measured one and at worst 35% (17 crystals), and the entropy, which lacks the spins' part, up to 22% too low (4)."}, "notes": ["The force constants are from frozen waves at 4 distinct wavevectors, on a superlattice that is at least 11 Å across.", "The LO–TO splitting is from Born charges and ε∞ found by perturbation theory with PBEsol+U, on the crystal as relaxed in PBEsol+U, with a U of 3.5 eV on Nb, so the longitudinal modes and the highest frequency are less sure than the rest.", "The optical frequencies at Γ are without the shift of the longitudinal modes.", "The sums over the modes are given whether or not the crystal survives to each temperature, and leave out anharmonicity, thermal expansion and the spins' part.", "An instability between the calculated wavevectors could be missed, as could a weak one to a uniform strain.", "The Debye temperature is that of a Debye spectrum with the same mean frequency, and can lie far from the usual one, which rests on the sound waves.", "The dispersion's lines are in the reciprocal axes of the conventional cell, and run from Γ up to the wave that doubles the primitive cell. A point with * is interpolated, which is least sure for the lowest branches, and can make a real mode imaginary. At ζ = 0 the longitudinal modes have their shift for that direction.", "Wavevectors q are in the reciprocal axes of the conventional cell.", "The remaining notes are on the crystal's structure and ground state.", "r²SCAN can choose the wrong magnetic order, or give one to a crystal that really has none."], "caution": "The crystal's structure or ground state is in some doubt; see the notes after the results.", "values": {"has_imaginary_modes": false, "highest_frequency_cm-1": 1131, "optical_frequencies_at_gamma_cm-1": [134, 206, 211, 211, 230, 232, 238, 238, 309, 309, 327, 327, 361, 367, 367, 368, 418, 418, 421, 496, 537, 537, 587, 600, 632, 887, 887, 937, 942, 942, 983, 1030, 1064], "highest_longitudinal_frequency_at_gamma_cm-1": 1124, "frequencies_at_zone_boundary_cm-1": {"q = (0, 0, 1)": [120, 120, 185, 185, 203, 203, 212, 212, 250, 250, 282, 282, 283, 283, 333, 333, 348, 348, 385, 385, 413, 413, 556, 556, 560, 560, 622, 622, 884, 884, 949, 949, 953, 953, 1076, 1076], "q = (1/2, 0, 1/2)": [124, 147, 168, 169, 170, 192, 231, 259, 262, 276, 279, 279, 292, 334, 335, 340, 341, 349, 378, 402, 478, 484, 486, 503, 521, 539, 656, 675, 892, 926, 932, 938, 963, 970, 1033, 1106], "q = (1/2, 1/2, 0)": [154, 154, 169, 169, 207, 207, 235, 235, 245, 245, 271, 271, 320, 320, 324, 324, 338, 338, 382, 382, 489, 489, 503, 503, 559, 559, 627, 627, 928, 928, 952, 952, 983, 983, 1039, 1039]}, "dispersion_cm-1": {"(ζ, 0, 0)": {"ζ = 0": [0, 0, 0, 134, 206, 211, 211, 230, 232, 238, 238, 309, 327, 327, 351, 361, 367, 368, 377, 418, 421, 471, 496, 537, 537, 587, 600, 632, 887, 937, 942, 942, 983, 1000, 1030, 1064], "ζ = 1/2*": [60, 120, 165, 190, 199, 225, 229, 229, 236, 237, 241, 296, 316, 318, 328, 334, 353, 354, 371, 390, 419, 478, 523, 536, 550, 571, 619, 633, 885, 932, 944, 949, 966, 993, 1045, 1063], "ζ = 1": [120, 120, 185, 185, 203, 203, 212, 212, 250, 250, 282, 282, 283, 283, 333, 333, 348, 348, 385, 385, 413, 413, 556, 556, 560, 560, 622, 622, 884, 884, 949, 949, 953, 953, 1076, 1076]}, "(ζ, ζ, 0)": {"ζ = 0": [0, 0, 0, 134, 206, 211, 211, 230, 232, 238, 238, 309, 327, 327, 351, 361, 367, 368, 377, 418, 421, 471, 496, 537, 537, 587, 600, 632, 887, 937, 942, 942, 983, 1000, 1030, 1064], "ζ = 1/4*": [87, 104, 121, 152, 203, 221, 222, 224, 233, 244, 253, 302, 314, 316, 338, 353, 358, 360, 368, 394, 459, 476, 518, 523, 528, 581, 614, 630, 900, 939, 942, 956, 971, 1000, 1030, 1056], "ζ = 1/2": [154, 154, 169, 169, 207, 207, 235, 235, 245, 245, 271, 271, 320, 320, 324, 324, 338, 338, 382, 382, 489, 489, 503, 503, 559, 559, 627, 627, 928, 928, 952, 952, 983, 983, 1039, 1039]}, "(0, 0, ζ)": {"ζ = 0": [0, 0, 0, 134, 206, 211, 211, 230, 232, 238, 238, 309, 309, 327, 327, 367, 367, 368, 418, 418, 421, 481, 496, 537, 537, 587, 632, 666, 887, 887, 937, 942, 942, 983, 1064, 1124], "ζ = 1/2*": [119, 119, 127, 184, 184, 196, 196, 242, 252, 255, 257, 314, 314, 337, 340, 340, 348, 348, 366, 406, 474, 474, 504, 504, 507, 545, 657, 671, 893, 893, 939, 939, 948, 967, 1034, 1130], "ζ = 1": [120, 120, 185, 185, 203, 203, 212, 212, 250, 250, 282, 282, 283, 283, 333, 333, 348, 348, 385, 385, 413, 413, 556, 556, 560, 560, 622, 622, 884, 884, 949, 949, 953, 953, 1076, 1076]}}, "density_of_states": {"bin_width_cm-1": 100, "percent_of_modes": [1, 13, 19, 21, 8, 10, 6, 0, 2, 14, 5, 1]}, "mean_frequency_cm-1": 483, "mean_frequency_by_element_cm-1": {"Nb": 253, "Si": 595, "O": 512}, "debye_temperature_of_the_mean_frequency_K": 926, "widest_gap_cm-1": 209, "branch_groups": [{"branches": 26, "range_cm-1": [0, 587], "kinetic_energy_percent": {"O": 64, "Nb": 23, "Si": 13}}, {"branches": 2, "range_cm-1": [600, 675], "kinetic_energy_percent": {"O": 67, "Si": 30}}, {"branches": 6, "range_cm-1": [884, 1004], "kinetic_energy_percent": {"O": 78, "Si": 22}}, {"branches": 2, "range_cm-1": [1028, 1131], "kinetic_energy_percent": {"O": 62, "Si": 37}}], "zero_point_energy_meV_per_atom": 89.8, "vibrational_free_energy_meV_per_atom": {"50 K": 90, "100 K": 89, "200 K": 83, "298 K": 72, "600 K": 5, "1000 K": -136}, "vibrational_entropy_J_per_K_mol_atoms": {"50 K": 0.4, "100 K": 2.4, "200 K": 8.5, "298 K": 14.2, "600 K": 27.8, "1000 K": 39.4}, "isochoric_heat_capacity_J_per_K_mol_atoms": {"50 K": 1.2, "100 K": 5.4, "200 K": 12.3, "298 K": 16.4, "600 K": 21.8, "1000 K": 23.7}, "isochoric_specific_heat_at_298_K_J_per_g_K": 0.532, "mean_on_site_force_constant_N_per_m": {"Nb": 415, "Si": 744, "O": 327}, "rms_displacement_along_one_axis_at_298_K_Å": {"Nb": 0.05, "Si": 0.056, "O": 0.077}, "rms_displacement_along_one_axis_at_0_K_Å": {"Nb": 0.029, "Si": 0.038, "O": 0.054}, "rms_displacement_by_axis_at_298_K_Å": {"Nb": {"c": 0.046, "perpendicular to c": 0.053}, "Si": {"c": 0.045, "perpendicular to c": 0.061}, "O": {"c": 0.061, "perpendicular to c": 0.084}}}, "structure": {"origin_choice": 2, "cell": {"a": 6.612, "c": 5.861}, "sites": [["Nb", "4a", 0, 0.75, 0.125], ["Si", "4b", 0, 0.25, 0.375], ["O", "16h", 0, 0.0702, 0.1876]], "relaxed_in": "r²SCAN", "starting_structure": "a calculated one from the Alexandria database"}, "ground_state": {"method": "r²SCAN", "program": "dft", "energy_above_hull_meV_per_atom": 101, "magnetic_order": "antiferromagnetic"}, "notes_on_the_results": {"notes": ["The zone's boundary is listed only where a wave doubles the cell. The softest mode there has 48% of its kinetic energy on Nb, 34% on O and 18% on Si, and moves the atoms mostly perpendicular to c. Si moves furthest.", "The forces are those of its calculated antiferromagnetic order at 0 K.", "The remaining notes are on the crystal's structure and ground state.", "Without a U, the gap in r²SCAN of a compound with moments on an open d shell can be several times too narrow."]}, "run_times": {"this_property": ["r²SCAN single point (12 atoms, 8×8×8 k-mesh, spin-polarised): 37 s on 4 vCPUs (AMD EPYC).", "r²SCAN single point, 27 runs (spin-polarised): from 25 s (12 atoms, 8×8×8 k-mesh) to 73 s (24 atoms, 256 k-points) on 16 vCPUs (AMD EPYC), summing to 23 min.", "PBEsol+U single point, 5 runs (12 atoms, spin-polarised): from 3 s (45 k-points, light settings) to 21 s (7×7×7 k-mesh) on 4 vCPUs, summing to 38 s.", "PBEsol+U search for the lowest filling of the orbitals, 2 runs (12 atoms, 3×3×3 k-mesh, spin-polarised, light settings): 7 to 9 s each on 4 vCPUs.", "PBEsol+U relaxation (12 atoms, 4×4×4 k-mesh, spin-polarised, 7 steps): 7 s on 4 vCPUs (AMD EPYC 9R45).", "PBEsol+U single point with band energies, 2 runs (12 atoms, 7×7×7 k-mesh, spin-polarised): 8 s (bands at 6 k-points) and 19 s (bands at 60 k-points) on 4 vCPUs.", "PBEsol+U DFPT permittivity and Born charges with their ground state (12 atoms, 5×5×5 k-mesh, 6×6×6 k-mesh for the field's response in a reduced basis, 800-point k-mesh for the sum of the electric susceptibility, spin-polarised): 3.7 min on 4 vCPUs (Intel Xeon 6975P-C).", "phonopy, phonon spectrum and thermal properties from given force constants (12 atoms): 12 s on 4 vCPUs (Intel Xeon).", "phonopy, phonon density of states from given force constants (12 atoms): 5 s on 4 vCPUs (Intel Xeon).", "phonopy, phonon dispersion from given force constants (12 atoms): 1 s on 4 vCPUs (Intel Xeon).", "Together these used 6.4 vCPU-hours."]}}